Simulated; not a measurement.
{"formula": "V3O5F", "space_group": "Pmn2_1", "property": "dielectric response", "method": {"name": "r²SCAN+U (U = 1 eV on V) finite displacements for the vibrations and the Born charges, by forces and Berry phases, and HSE06 perturbation theory for the electronic permittivity, at 0 K, in its magnetic order", "program": "dft", "known_error": "In our tests of this method on magnetic insulators in which HSE06 gave a value, most of them with a U, the electronic permittivity was typically 5% from the measured one (12 crystals, whose mean errors reached 10%), and the static one typically 7% (15, many measured at room temperature, whose mean errors reached 21%)."}, "notes": ["Perturbation theory here doesn't take r²SCAN with spin, so the electronic permittivity is HSE06's, on the same structure.", "The indices and the reflectance, at normal incidence, hold well below the gap and above the vibrations, and the polarisability is by Clausius and Mossotti's relation. A single permittivity is a mean over directions, and the single index and the reflectance follow from the mean electronic permittivity. The principal indices are listed lowest first, and the birefringence is their spread.", "Tensors have x along a and y in the plane of a and b, and a Born tensor is that of the atom at its site's listed position, with a row for each direction of the field. An element's sites are numbered in the structure's order.", "The listed frequencies are harmonic, at Γ and transverse, with each degenerate set given once. Stability away from Γ wasn't calculated.", "The static permittivity is for a cell that keeps its shape, so it leaves out any part from a piezoelectric strain.", "The remaining notes are on the crystal's structure and ground state.", "In our tests on oxides, the gap in r²SCAN with a U missed measured ones by 0.5 eV on average, and was about as often too wide as too narrow.", "r²SCAN+U can choose the wrong magnetic order, or give one to a crystal that really has none."], "caution": "Some of these results are doubtful; see the notes after them.", "structure": {"cell": {"a": 2.986, "b": 4.541, "c": 13.613}, "sites": [["V", "2a", 0, 0.2031, 0], ["V", "2a", 0, 0.2118, 0.3139], ["V", "2a", 0, 0.2915, 0.6569], ["O", "2a", 0, 0.5162, 0.2242], ["O", "2a", 0, 0.5741, 0.5506], ["O", "2a", 0, 0.9275, 0.0883], ["O", "2a", 0, 0.9543, 0.4208], ["O", "2a", 0, 0.9727, 0.7559], ["F", "2a", 0, 0.5593, 0.8863]], "relaxed_in": "r²SCAN+U (U = 1 eV on V)", "starting_structure": "a calculated one from the Materials Project"}, "values": {"static_permittivity": 23.0, "electronic_permittivity": 6.71, "ionic_permittivity": 16.3, "refractive_index": 2.59, "principal_refractive_indices": [2.526, 2.561, 2.684], "birefringence": 0.159, "reflectance_below_the_gap": 0.196, "electronic_polarisability_Å3_per_formula_unit": 14.4, "static_permittivity_tensor": [[22.8, 0, 0], [0, 21.0, 0], [0, 0, 25.3]], "electronic_permittivity_tensor": [[6.38, 0, 0], [0, 6.56, 0], [0, 0, 7.21]], "born_charges_e": [{"site": "V1", "mean": 4.92, "tensor": [[5.36, 0, 0], [0, 4.12, -0.76], [0, 0.66, 5.29]]}, {"site": "V2", "mean": 5.0, "tensor": [[5.14, 0, 0], [0, 3.76, 1.03], [0, -2.86, 6.09]]}, {"site": "V3", "mean": 3.37, "tensor": [[2.59, 0, 0], [0, 4.89, -3.1], [0, -0.12, 2.63]]}, {"site": "O1", "mean": -1.51, "tensor": [[-2.0, 0, 0], [0, -1.55, -0.37], [0, 0.98, -0.97]]}, {"site": "O2", "mean": -2.35, "tensor": [[-2.37, 0, 0], [0, -2.7, 1.85], [0, 1.12, -1.99]]}, {"site": "O3", "mean": -2.14, "tensor": [[-1.67, 0, 0], [0, -2.52, 1.08], [0, 1.52, -2.23]]}, {"site": "O4", "mean": -3.14, "tensor": [[-2.63, 0, 0], [0, -1.37, 0.55], [0, 3.86, -5.42]]}, {"site": "O5", "mean": -2.43, "tensor": [[-2.75, 0, 0], [0, -2.87, 2.36], [0, 0.34, -1.67]]}, {"site": "F", "mean": -1.72, "tensor": [[-1.67, 0, 0], [0, -1.78, 1.31], [0, 0.79, -1.73]]}], "infrared_active_frequencies_cm-1": [115, 142, 144, 148, 154, 173, 186, 197, 211, 258, 266, 283, 299, 307, 308, 335, 341, 353, 368, 371, 388, 391, 400, 400, 411, 424, 425, 425, 444, 449, 489, 516, 539, 552, 557, 566, 599, 657, 678, 717, 754, 758], "permittivity_that_each_adds": [0.02, 1.11, 0.01, 0.01, 0.05, 0.32, 0.16, 0.56, 0.05, 2.39, 2.41, 0.26, 0.02, 0.15, 2.43, 0.03, 0.02, 0.01, 0.01, 0.58, 0.81, 0.28, 0.09, 0.41, 0.17, 0.0, 0.02, 0.12, 0.24, 0.02, 0.13, 1.1, 0.31, 0.32, 0.17, 0.5, 0.58, 0.28, 0.1, 0.03, 0.0, 0.02], "other_optical_frequencies_cm-1": [98, 113, 196, 304, 390, 403, 420, 492, 551], "highest_polar_longitudinal_frequency_cm-1": 827}, "ground_state": {"method": "r²SCAN+U", "program": "dft", "energy_above_hull_meV_per_atom": 0, "magnetic_order": "ferromagnetic"}, "notes_on_the_results": {"notes": ["Those differ slightly, which adds to the error of any difference between the runs, and can by itself fail a check.", "Of the 16.3 that the ions add to the mean permittivity, 2.43 comes from the vibration at 308 cm⁻¹ (kinetic energy 61% F, 22% V and 17% O), 2.41 from that at 266 cm⁻¹ (49% O, 35% V and 16% F) and 2.39 from that at 258 cm⁻¹ (39% O, 34% V and 27% F). The lowest vibration that adds 0.1 or more is at 142 cm⁻¹ (81% V and 17% O), and adds 1.11. The polar vibrations' mean frequency, weighted by what each adds and taken over inverse squares, is 272 cm⁻¹.", "The lowest optical vibration's kinetic energy is 75% V and 16% O, and the highest one's 93% O.", "Where the gap without exact exchange is narrow or closed, as it is here, HSE06's electronic permittivity can be far off.", "For comparison, the crystal was relaxed again and calculated wholly in PBEsol, with a U of 2.4 eV on V. Its volume there is 0.4% smaller. Its gap on the k-mesh is then 0.40 eV. That gives a mean electronic permittivity of 11.90 and a static one of 27.5, with the lowest vibration at 95 cm⁻¹. That relaxation, and any run in PBEsol with phonons or Berry phases, count in this record's times, but not in its values."]}, "run_times": {"this_property": ["r²SCAN+U finite-difference Γ-point phonons with their ground state (18 atoms, 192 k-points, spin-polarised): 36 min on 16 vCPUs (Intel Xeon).", "r²SCAN+U single point with Berry-phase polarisation, 37 runs (18 atoms, 312 k-points, spin-polarised): 21 s to 2.9 min each on 16 vCPUs, summing to 51 min.", "HSE06 single point (18 atoms, 48 k-points, spin-polarised): 18 min on 16 vCPUs (AMD EPYC).", "HSE06 DFPT permittivity and Born charges with their ground state (18 atoms, 48 k-points, further k-points of its own for the field's response, spin-polarised): 9.3 min on 32 vCPUs (Intel Xeon).", "PBEsol+U single point, 5 runs (18 atoms, spin-polarised): from 17 s (24 k-points, light settings) to 94 s (192 k-points) on 4 vCPUs (Intel Xeon), summing to 3.1 min.", "PBEsol+U search for the lowest filling of the orbitals, 2 runs (18 atoms, 18 k-points, spin-polarised, light settings): 31 s to 1.9 min each on 4 vCPUs (Intel Xeon).", "PBEsol+U single point, 4 runs (18 atoms, spin-polarised): from 24 s (24 k-points, light settings) to 90 s (48 k-points) on 4 vCPUs (Intel Xeon), summing to 3.7 min.", "PBEsol+U relaxation (18 atoms, 120 k-points, spin-polarised, 6 steps): 36 s on 16 vCPUs (Intel Xeon).", "PBEsol+U single point with band energies, 2 runs (18 atoms, 192 k-points, spin-polarised): 22 s (bands at 29 k-points) and 51 s (bands at 152 k-points) on 16 vCPUs (Intel Xeon).", "PBEsol+U single point with band energies (18 atoms, 192 k-points, bands at 15 k-points, spin-polarised): 70 s on 4 vCPUs (Intel Xeon).", "PBEsol+U DFPT Γ-point phonons, permittivity and Born charges with their ground state (18 atoms, 192 k-points, further k-points of its own for the field's response, spin-polarised): 4.5 min on 16 vCPUs (Intel Xeon).", "Together these used 35 vCPU-hours."]}}